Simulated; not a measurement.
{"series": "N in conducting borides, oxides and phosphides, between the sites", "what_changes": "the host", "about": "These values are gathered from the members' own records, and the series may have further members that aren't given here. A pair of members is compared in the methods that have both. The methods disagree on it if two put it in opposite orders, each by more than any stated margin, and it's otherwise too close to tell if one is within that margin. Signs are counted likewise. A percentage is null where the mean size is within the margin. Agreement between methods doesn't show that they're right.", "quantities": [{"quantity": "the static solution energy from the guest's element, in eV", "methods_and_checks": ["The guest's element is taken as N₂ gas. Calculated in VASP, in an ideal crystal, at r²SCAN's structures, which began from learned potentials' searches. The other methods are single points. We found no sound measurement for this sort of guest and host, so these values are unchecked."], "members": [{"member": "TiB₂", "r²SCAN": 4.65, "r²SCAN+rVV10": 4.57, "PBEsol": 4.32, "RPBE": 4.89}, {"member": "ZrB₂", "r²SCAN": 2.87, "r²SCAN+rVV10": 2.78, "PBEsol": 2.75, "RPBE": 3.28}, {"member": "NbB₂", "note": "Its own record lists a doubt.", "r²SCAN": 3.79, "r²SCAN+rVV10": 3.72, "PBEsol": 3.85, "RPBE": 4.14}, {"member": "MoP", "r²SCAN": 2.49, "r²SCAN+rVV10": 2.45, "PBEsol": 2.5, "RPBE": 2.87}, {"member": "RuO₂", "note": "Its own record lists a doubt.", "r²SCAN": 3.94, "r²SCAN+rVV10": 3.8, "PBEsol": 3.6, "RPBE": 4.15}, {"member": "HfB₂", "r²SCAN": 3.69, "r²SCAN+rVV10": 3.61, "PBEsol": 3.51, "RPBE": 3.97}, {"member": "TaB₂", "note": "Its own record lists a doubt.", "r²SCAN": 3.64, "r²SCAN+rVV10": 3.57, "PBEsol": 3.74, "RPBE": 3.9}, {"member": "IrO₂", "r²SCAN": 4.06, "r²SCAN+rVV10": 3.9, "PBEsol": 3.66, "RPBE": 4.18}], "agreement": {"margin": 0.03, "all methods": {"on_each_member's_sign": {"agree": 8, "disagree": 0}, "on_each_pair's_order": {"agree": 22, "disagree": 5, "too_close_to_tell": 1}}, "r²SCAN+rVV10 against r²SCAN": {"on_each_member's_sign": {"agree": 8, "disagree": 0}, "on_each_pair's_order": {"agree": 28, "disagree": 0}, "mean_difference": -0.0913, "mean_absolute_difference_as_percent_of_the_mean_size": 2.5, "mean_absolute_difference_in_changes_between_members_as_percent_of_their_mean_size": 5.7}, "PBEsol against r²SCAN": {"on_each_member's_sign": {"agree": 8, "disagree": 0}, "on_each_pair's_order": {"agree": 23, "disagree": 5}, "mean_difference": -0.15, "mean_absolute_difference_as_percent_of_the_mean_size": 5.3, "mean_absolute_difference_in_changes_between_members_as_percent_of_their_mean_size": 29.8}, "RPBE against r²SCAN": {"on_each_member's_sign": {"agree": 8, "disagree": 0}, "on_each_pair's_order": {"agree": 26, "disagree": 0, "too_close_to_tell": 2}, "mean_difference": 0.281, "mean_absolute_difference_as_percent_of_the_mean_size": 7.7, "mean_absolute_difference_in_changes_between_members_as_percent_of_their_mean_size": 14.6}}}, {"quantity": "the static migration barrier in the easiest direction, in eV", "methods_and_checks": ["Calculated in VASP, in an ideal crystal, at r²SCAN's structures, which began from learned potentials' searches. The other methods are single points. A check against measurements of B, C, N or O in compounds had too few cases for a verdict."], "members": [{"member": "TiB₂", "note": "With vacancies in equilibrium, r²SCAN has at most about 10^-12 of the guests as interstitials at 400 °C. Its own record lists a doubt.", "r²SCAN": 0.4, "r²SCAN+rVV10": 0.36, "PBEsol": 0.51, "RPBE": 0.34}, {"member": "ZrB₂", "note": "Its own record lists a doubt.", "r²SCAN": 1.56, "r²SCAN+rVV10": 1.55, "PBEsol": 1.53, "RPBE": 1.44}, {"member": "NbB₂", "note": "With vacancies in equilibrium, r²SCAN has at most about 10^-7 of the guests as interstitials at 400 °C. Its own record lists a doubt.", "r²SCAN": 0.88, "r²SCAN+rVV10": 0.84, "PBEsol": 0.67, "RPBE": 0.77}, {"member": "MoP", "note": "With vacancies in equilibrium, r²SCAN has at most about 10^-3 of the guests as interstitials at 400 °C.", "r²SCAN": 2.27, "r²SCAN+rVV10": 2.25, "PBEsol": 2.06, "RPBE": 2.03}, {"member": "RuO₂", "note": "With vacancies in equilibrium, r²SCAN has at most about 10^-10 of the guests as interstitials at 400 °C. Its own record lists a doubt.", "r²SCAN": 1.38, "r²SCAN+rVV10": 1.37, "PBEsol": 1.3, "RPBE": 1.29}, {"member": "HfB₂", "note": "Its own record lists a doubt.", "r²SCAN": 1.23, "r²SCAN+rVV10": 1.22, "PBEsol": 1.21, "RPBE": 1.15}, {"member": "TaB₂", "note": "With vacancies in equilibrium, r²SCAN has at most about 10^-7 of the guests as interstitials at 400 °C. Its own record lists a doubt.", "r²SCAN": 0.84, "r²SCAN+rVV10": 0.8, "PBEsol": 0.63, "RPBE": 0.74}, {"member": "IrO₂", "note": "With vacancies in equilibrium, r²SCAN has at most about 10^-16 of the guests as interstitials at 400 °C.", "r²SCAN": 2.4, "r²SCAN+rVV10": 2.38, "PBEsol": 2.36, "RPBE": 2.33}], "agreement": {"margin": 0.03, "all methods": {"on_each_member's_sign": {"agree": 8, "disagree": 0}, "on_each_pair's_order": {"agree": 27, "disagree": 0, "too_close_to_tell": 1}}, "r²SCAN+rVV10 against r²SCAN": {"on_each_member's_sign": {"agree": 8, "disagree": 0}, "on_each_pair's_order": {"agree": 28, "disagree": 0}, "mean_difference": -0.0237, "mean_absolute_difference_as_percent_of_the_mean_size": 1.7, "mean_absolute_difference_in_changes_between_members_as_percent_of_their_mean_size": 1.9}, "PBEsol against r²SCAN": {"on_each_member's_sign": {"agree": 8, "disagree": 0}, "on_each_pair's_order": {"agree": 28, "disagree": 0}, "mean_difference": -0.0862, "mean_absolute_difference_as_percent_of_the_mean_size": 8.3, "mean_absolute_difference_in_changes_between_members_as_percent_of_their_mean_size": 16.2}, "RPBE against r²SCAN": {"on_each_member's_sign": {"agree": 8, "disagree": 0}, "on_each_pair's_order": {"agree": 27, "disagree": 0, "too_close_to_tell": 1}, "mean_difference": -0.109, "mean_absolute_difference_as_percent_of_the_mean_size": 7.9, "mean_absolute_difference_in_changes_between_members_as_percent_of_their_mean_size": 6.9}}}, {"quantity": "log₁₀ of a lone interstitial's diffusivity in m²/s, in the fastest direction at 400 °C, by transition-state theory with the guest's own vibrations", "methods_and_checks": ["Calculated in VASP, in an ideal crystal, at r²SCAN's structures, which began from learned potentials' searches. The other methods are single points. A check against measurements of B, C, N or O in compounds had too few cases for a verdict."], "members": [{"member": "TiB₂", "note": "With vacancies in equilibrium, r²SCAN has at most about 10^-12 of the guests as interstitials at 400 °C. Its own record lists a doubt.", "r²SCAN": -10.0, "r²SCAN+rVV10": -9.9, "PBEsol": -10.6, "RPBE": -9.7}, {"member": "ZrB₂", "note": "Its own record lists a doubt.", "r²SCAN": -18.6, "r²SCAN+rVV10": -18.5, "PBEsol": -18.4, "RPBE": -17.7}, {"member": "NbB₂", "note": "With vacancies in equilibrium, r²SCAN has at most about 10^-7 of the guests as interstitials at 400 °C. Its own record lists a doubt.", "r²SCAN": -13.3, "r²SCAN+rVV10": -13.0, "PBEsol": -11.3, "RPBE": -12.5}, {"member": "MoP", "note": "With vacancies in equilibrium, r²SCAN has at most about 10^-3 of the guests as interstitials at 400 °C.", "r²SCAN": -22.9, "r²SCAN+rVV10": -22.8, "PBEsol": -21.4, "RPBE": -21.1}, {"member": "RuO₂", "note": "With vacancies in equilibrium, r²SCAN has at most about 10^-10 of the guests as interstitials at 400 °C. Its own record lists a doubt.", "r²SCAN": -16.7, "r²SCAN+rVV10": -16.6, "PBEsol": -16.1, "RPBE": -16.1}, {"member": "HfB₂", "note": "Its own record lists a doubt.", "r²SCAN": -16.3, "r²SCAN+rVV10": -16.2, "PBEsol": -16.1, "RPBE": -15.7}, {"member": "TaB₂", "note": "With vacancies in equilibrium, r²SCAN has at most about 10^-7 of the guests as interstitials at 400 °C. Its own record lists a doubt.", "r²SCAN": -13.0, "r²SCAN+rVV10": -12.7, "PBEsol": -11.4, "RPBE": -12.3}, {"member": "IrO₂", "note": "With vacancies in equilibrium, r²SCAN has at most about 10^-16 of the guests as interstitials at 400 °C.", "r²SCAN": -23.6, "r²SCAN+rVV10": -23.5, "PBEsol": -23.4, "RPBE": -23.1}], "agreement": {"margin": 0.3, "all methods": {"on_each_member's_sign": {"agree": 8, "disagree": 0}, "on_each_pair's_order": {"agree": 26, "disagree": 0, "too_close_to_tell": 2}}, "r²SCAN+rVV10 against r²SCAN": {"on_each_member's_sign": {"agree": 8, "disagree": 0}, "on_each_pair's_order": {"agree": 27, "disagree": 0, "too_close_to_tell": 1}, "mean_difference": 0.15, "mean_absolute_difference_as_percent_of_the_mean_size": 0.9, "mean_absolute_difference_in_changes_between_members_as_percent_of_their_mean_size": 1.5}, "PBEsol against r²SCAN": {"on_each_member's_sign": {"agree": 8, "disagree": 0}, "on_each_pair's_order": {"agree": 26, "disagree": 0, "too_close_to_tell": 2}, "mean_difference": 0.713, "mean_absolute_difference_as_percent_of_the_mean_size": 5.1, "mean_absolute_difference_in_changes_between_members_as_percent_of_their_mean_size": 18.3}, "RPBE against r²SCAN": {"on_each_member's_sign": {"agree": 8, "disagree": 0}, "on_each_pair's_order": {"agree": 27, "disagree": 0, "too_close_to_tell": 1}, "mean_difference": 0.775, "mean_absolute_difference_as_percent_of_the_mean_size": 4.6, "mean_absolute_difference_in_changes_between_members_as_percent_of_their_mean_size": 8.2}}}]}